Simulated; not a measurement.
{"formula": "U2TiSe6", "space_group": "C2/m", "property": "magnetic ground state among collinear orders", "method": {"name": "r²SCAN+rVV10", "program": "dft", "known_error": "On compounds of Ce, Yb and the actinides in our tests, it told rightly whether a magnet has a net moment or is an antiferromagnet in 29 of 41, and gave moments to 30 of 43 that have no magnetic order. Its competing phases and elements may have used any of our builds. Put on one zero, their energies agreed within 0.13 meV per atom in nine of ten, but about one magnetic run in fifty ended in another state."}, "notes": ["The moments are spins alone, and a site's is that within a sphere whose radius is about 0.4 of its atom's shortest bond.", "A label such as Se1 counts that element's sites, in the structure's order.", "The values with spin–orbit coupling rest on a further run, with no atom moved and the spins started along c. All the others leave it out. A small change in an actinide's spin doesn't show that the coupling matters little.", "A partly filled 5f shell has several states in r²SCAN, and a calculation can end in one that is up to 0.1 eV per atom above the lowest, with another gap and another ranking of the magnetic orders.", "The moments on uranium are the spins alone, without the orbital moment, which opposes the spin and is usually as large or larger. The real moments on uranium, and their order, may be quite different, or they may vanish.", "r²SCAN puts the filled 5f levels of uranium too high and the empty ones too low, which can close a gap.", "Without a U, r²SCAN+rVV10 can turn an insulating sulfide or selenide with moments into a metal, as r²SCAN did GaV₄S₈ in our tests, though most such metals had no gap in HSE06 either.", "r²SCAN+rVV10 can give a metal moments that are too large, or that the real one lacks, and can choose the wrong order."], "caution": "Some of these results are doubtful; see the notes after them.", "structure": {"cell": {"a": 14.075, "b": 3.992, "c": 9.171, "beta": 102.64}, "sites": [["U", "4i", 0.3402, 0, 0.6793], ["Ti", "2a", 0, 0, 0], ["Se", "4i", 0.018, 0, 0.2845], ["Se", "4i", 0.3046, 0, 0.3621], ["Se", "4i", 0.3736, 0, 0.9865]], "relaxed_in": "r²SCAN+rVV10", "starting_structure": "a calculated one from the Alexandria database"}, "values": {"magnetic_order": "antiferromagnetic", "kind_of_order_is_decided_in_this_method": false, "net_moment_μB_per_formula_unit": 0.0, "site_moments_μB": {"U": [1.87, -1.87], "Ti": [0.38, -0.38], "Se1": [0.08, -0.08], "Se2": [0.1, -0.1], "Se3": [0.07, -0.07]}, "with_spin_orbit": {"sizes_of_spin_moments_μB": {"U": 1.73, "Ti": 0.43}}, "without_it_on_the_same_k_points": {"sizes_of_spin_moments_μB": {"U": 1.87, "Ti": 0.38}}, "list_of_orders": [{"order": "the ground state's order (spins opposed in none of the U–U pairs at 3.99 Å, none at 4.20 Å and all at 6.12 Å)", "energy_meV_per_magnetic_atom": -0.7}, {"order": "parallel spins", "energy_meV_per_magnetic_atom": 0}, {"order": "spins opposed in none of the U–U pairs at 3.99 Å, all at 4.20 Å and all at 6.12 Å", "energy_meV_per_magnetic_atom": 0.6}, {"order": "spins opposed in none of the U–U pairs at 3.99 Å, all at 4.20 Å and none at 6.12 Å", "energy_meV_per_magnetic_atom": 0.8}]}, "ground_state": {"method": "r²SCAN+rVV10", "program": "dft", "energy_above_hull_meV_per_atom": 94}, "notes_on_the_results": {"notes": ["By their coarse meshes of k-points, the list's energies can be several meV off.", "The magnetic order is undecided, since the lowest states are too close to rank with confidence. One of them has a net moment of 4.0 μB per formula unit, and the values are for another. Spins are parallel out to 4.20 Å, and opposed in all of the U–U pairs at 6.12 Å and in all of the Ti–U pairs at 6.14 Å.", "This is the lowest state found from 20 collinear starts. The list's distances and energies, per U or Ti atom, are from rougher runs with fewer k-points, on the structure relaxed from parallel spins. With the full k-points, and relaxed only where that promised a gain, this state lies 0.8 meV per U or Ti atom below parallel spins. Relaxing this order promised next to no gain, so its structure is the one to which the parallel start relaxed. The list leaves out further states, from +27 up."]}}